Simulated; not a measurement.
{"formula": "HgMn(SeCN)4", "space_group": "I-4", "property": "band gap and magnetic moments under pressure", "method": {"name": "r²SCAN, from cells of slightly less and more volume with the shape and atoms relaxed, at 0 K", "program": "dft", "known_error": "In our tests of r²SCAN on nine mostly stiff crystals without moments, the gap's dE/d ln V was on average 1.0 eV from the measured one and its dE/dP 7 meV per GPa, though a soft crystal's error per GPa can be many times that, and those tests say nothing of a magnet's slopes."}, "notes": ["The slopes leave out spin–orbit coupling, which can change them.", "The remaining notes are on the crystal's structure and ground state.", "r²SCAN can choose the wrong magnetic order, or give one to a crystal that really has none."], "caution": "Some of these results are doubtful; see the notes after them.", "structure": {"cell": {"a": 11.47, "c": 4.817}, "sites": [["Hg", "2a", 0, 0, 0], ["Mn", "2c", 0, 0.5, 0.25], ["C", "8g", 0.0728, 0.2792, 0.885], ["N", "8g", 0.0448, 0.361, 0.0123], ["Se", "8g", 0.1184, 0.1555, 0.6852]], "relaxed_in": "r²SCAN", "starting_structure": "a measured one from the Crystallography Open Database"}, "values": {"gap_slope_with_pressure_meV_per_GPa": -183, "gap_slope_with_log_volume_eV": 1.23, "least_direct_gap_slope_with_log_volume_eV": 0.95, "log_moment_slope_with_log_volume": 0.01, "hydrostatic_bulk_modulus_GPa": 6.7}, "ground_state": {"method": "r²SCAN", "program": "dft", "energy_above_hull_meV_per_atom": 329, "band_gap_eV": 2.43, "band_gap_with_spin_orbit_eV": 2.41, "magnetic_order": "antiferromagnetic"}, "notes_on_the_results": {"notes": ["With 2% less and more volume (steps of 0.02 in ln V), and the shape and atoms relaxed, in the same magnetic order, the pressure changes by +0.15 and −0.12 GPa, which is a bulk modulus of 6.7 GPa. Each 1% of volume changes a by −0.01% and c by 1.01%.", "The r²SCAN gap changes by −23 meV when squeezed and by +26 meV when stretched, so dE/d ln V is 1.23 eV and dE/dP is −182.9 meV per GPa.", "The least direct gap changes by −19 meV when squeezed and by +19 meV when stretched, so its dE/d ln V is 0.95 eV and its dE/dP is −141.6 meV per GPa.", "The integral of the spin density's size, which is 0.37 μB per atom, changes by −0.02% when squeezed and by +0.02% when stretched, so d ln m/d ln V is 0.01.", "A slope of under 1 eV in the volume is within the method's error, so even its sign is unsure.", "The remaining notes are on the crystal's structure and ground state.", "Its volume ends 5% larger than in the measured structure from which it began, which is beyond the usual error.", "Without a U, the gap in r²SCAN of a compound with moments on an open d shell can be several times too narrow."]}, "run_times": {"this_property": ["r²SCAN relaxation in a fixed cell, 7 runs (28 atoms, 80 k-points, spin-polarised): from 43 s (2 steps) to 2.1 min (5 steps) on 16 vCPUs, summing to 10 min.", "r²SCAN single point with band energies, 3 runs (28 atoms, 80 k-points, bands at 38 k-points, spin-polarised): 60 s to 1.8 min each on 16 vCPUs, summing to 4.2 min.", "Together these used 3.8 vCPU-hours."]}}